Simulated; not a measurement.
{"subject": "GaP with Si on 1.56% of the Ga sites (3.9×10²⁰ cm⁻³)", "series": ["Dopants on 1.56% of the Ga sites of GaP (3.9×10²⁰ cm⁻³)", "Si on Ga in GaP"], "host": {"name": "GaP", "space_group": "F-43m", "conventional_vectors_ang": {"a": [5.452, 0.0, 0.0], "b": [0.0, 5.452, 0.0], "c": [0.0, 0.0, 5.452]}, "about": "Its lattice was relaxed beforehand in our DFT code, with r²SCAN.", "conduction_edge_at": "0.86 of the way from Γ to X", "valence_edge_at": "Γ"}, "cell": {"about": "One neutral dopant in a periodic cell with the undoped lattice, so the dopants form an ordered array, all of them substitutional, with no pairs, clusters or compensating defects. It doesn't show whether so much can be dissolved, or how much of it would be active in a real sample. In particular, one neutral dopant can't form a negative DX centre by taking another's electron.", "formula": "Ga63P64Si", "nearest_dopants_apart_ang": 15.4, "vectors_ang": [[0.0, 10.904, 10.904], [10.904, 0.0, 10.904], [10.904, 10.904, 0.0]]}, "structure": {"method": "r²SCAN in VASP 6.6.1 (our patched build), on a k-mesh of 3×3×3, through Γ, with our own optimiser. PBEsol first relaxed 6 starts with no symmetry in a cell of 64 atoms: the dopant on its site, with its neighbours moved out or in, with a bond broken in either of two ways, and shaken. r²SCAN then relaxed the lowest few there, each with the symmetry that it nearly had, and the best once more with no symmetry and a bond stretched. The lowest, and up to three others that might be lower at this concentration, were then relaxed in this cell. A form with less symmetry is taken only if it's lower by about 0.03 eV. In r²SCAN, a dopant whose valence differs from the replaced atom's began with a moment, and unless one is given lost it, or was lower without it. A hybrid's own relaxation, which wasn't run, might trap a carrier that this leaves free.", "site": "Ga site, beside 4 P", "point_group": "-43m", "keeps_the_site's_symmetry": true, "dopant's_move_ang": 0.0, "bonds_ang": ["P 2.287", "P 2.287", "P 2.287", "P 2.287"], "the_replaced_atom's_bonds_ang": ["P 2.361", "P 2.361", "P 2.361", "P 2.361"], "atoms_near_the_dopant_ang": ["Si 0.000 0.000 0.000", "P -1.321 -1.321 1.320", "P 1.320 1.320 1.320", "P -1.320 1.320 -1.320", "P 1.320 -1.320 -1.320", "Ga 2.725 2.725 -0.023", "Ga -2.725 -2.725 -0.023", "Ga 2.725 -0.023 2.725", "Ga 0.023 -2.725 2.725", "Ga -2.725 -0.023 -2.725", "Ga 0.023 2.725 -2.725", "Ga -0.023 2.725 2.725", "Ga -2.725 0.023 2.725", "Ga -2.725 2.725 0.023", "Ga -0.023 -2.725 -2.725", "Ga 2.725 0.023 -2.725", "Ga 2.725 -2.725 0.023"]}, "lattice_strain": {"no_result": "It's left out, as this cell's k-mesh is too coarse. "}, "bands": {"method": "Each method is a self-consistent run in VASP 6.6.1 (our patched build) on the structure above, with a Gaussian smearing of 0.08 eV and no spin–orbit coupling. Our own script unfolds its orbitals by projecting them on the host's Bloch states. A doped cell's band edge is where most of the weight of the host's edge state has gone, so the dopant's own states may lie in the gap beyond it. Where the dopant splits degenerate states, an edge or valley is the mean of those that fold onto one k-point of the cell. Changes are from the same cell with no dopant, and an edge's own shift is against the mean potential at the cores of the host's atoms beyond the dopant's neighbours. A share on an atom is that of the weight within all the atoms' spheres. Carriers count as free where over half of their orbital (or 35%, if that gives a whole number of them) lies on the host's few states nearest the edge, or nearly all on its nearest dozen, and the edge itself holds some. Two filled orbitals that share one such state evenly count as one. The plane waves reach 430 eV, with the PAW files Ga_d_GW, P_GW and Si_GW. The undoped host's Fermi surface for that many carriers comes from fine k-meshes of its primitive cell, in the same method, at 0 K, and gives the rigid bands' values. The unfolded band's shift and slope at 2 pairs of k-points then give the values with the dopant, and those with the same carriers in a uniform background in its place. Those points lie away from the array's Bragg planes, on HSE06's surface for the nearest of 0.5, 1, 2 or 3 carriers in the cell. An ordered array also slows an orbital just by mixing in the host's states that it folds nearby, as a random alloy wouldn't. So the slope is divided by that which the same mixture of up to 14 of the nearest would have in the rigid bands. The Fermi level and the edges keep the array's repulsion between those states, except among nearly level ones, whose mean is taken. The optical mass is ne²/ε₀ωp², with ωp unscreened, so a measured plasma edge lies lower by about √ε∞. It has no enhancement by phonons. None of these functionals has the carriers' dynamical screening, which narrows a real doped crystal's gap, and only the hybrid has part of their exchange.", "known_error": "The masses missed our check against measured plasma energies: for 10 pairs of host and dopant, HSE06's median error was 32%, and the meta-GGAs' 19 to 34%. In HSE06, Mo in In₂O₃ got no mass, and counts as a miss. P in Ge was within 1%, Sn in In₂O₃ about 10% too light, C in GaAs 45% too heavy, and Nb in SrTiO₃ 65% too light. Two labs' masses for Al in ZnO themselves differ by a factor of 1.8. The rise of the absorption edge, or of the Fermi level over the valence edge, missed our check: for 10 donors in oxides and GaN, HSE06's was always above the measured one, by a median of 0.24 eV, or 82%, and the meta-GGAs' by 0.23 to 0.29 eV. It had the right order in 39 of the 41 pairs of one lab's samples that differ by over 0.05 eV. The gap's narrowing by carriers missed our check: for Si in β-Ga₂O₃ and Zn in GaAs, HSE06 gave only about 12% of that inferred from measurements, and the meta-GGAs about 5%. In our tests on F in ZnO and Al in Si, a cutoff of 620 eV with finer grids moved the meta-GGAs' change of gap, Fermi level and mass by at most 1%. For Al in 54 atoms of Si, a finer k-mesh moved HSE06's by 3%, 1% and under 1%. The array's shape matters. For 147 dopants in two shapes of cell, scaled to one concentration, r²SCAN's change of gap differed by a median of 0.012 eV (28% of it), and for one in ten by over 0.04 eV, or more than its own size. Between two shapes of cell, for 120 donors and acceptors in r²SCAN, the dopant's effect on the Fermi level differed by a median of 0.006 eV (2% of its depth), and for one in ten by over 0.04 eV (9%). Its effect on the mass differed by under 4% of the mass for nine in ten. ", "r²SCAN, a meta-GGA": {"k_mesh": "3×3×3, through Γ", "spin": "It was run without spin.", "outcome": "Each dopant gives 1 free electron to the host's conduction band, or 3.9×10²⁰ cm⁻³.", "undoped_gap_eV": 1.851, "gap_change_eV": -0.043, "conduction_edge": {"shift_eV": -0.068, "weight_kept_percent": 92, "on_the_dopant_percent": 3.2}, "valence_edge": {"shift_eV": -0.025, "weight_kept_percent": 99, "on_the_dopant_percent": 0.1}, "next_valleys": [{"band": "conduction", "at": "L", "from_the_edge_when_undoped_eV": 0.184, "change_eV": 0.015}, {"band": "conduction", "at": "Γ", "from_the_edge_when_undoped_eV": 0.486, "change_eV": -0.003}], "free_electrons": {"with_the_dopant": {"fermi_level_above_the_conduction_edge_eV": 0.131, "fermi_level_above_the_valence_edge_eV": 1.939, "optical_mass_in_electron_masses": 0.412, "unscreened_plasma_energy_eV": 1.14}, "undoped_in_a_uniform_background": {"gap_change_eV": -0.004, "fermi_level_above_the_conduction_edge_eV": 0.141, "optical_mass_in_electron_masses": 0.393, "unscreened_plasma_energy_eV": 1.16}, "undoped_with_rigid_bands": {"fermi_level_above_the_conduction_edge_eV": 0.141, "optical_mass_in_electron_masses": 0.393, "unscreened_plasma_energy_eV": 1.16, "states_at_the_fermi_level_per_eV_cm3": 4.3e+21}, "rigid_bands'_change_with_spin_orbit_coupling": {"fermi_level's_depth_eV": 0.0, "optical_mass_percent": 0}}, "band_at_the_fermi_surface": {"slope_over_the_undoped_band's": 0.95, "at_each_pair_of_k_points": [0.95, 0.96], "with_only_the_seven_nearest_put_down_to_the_array": 0.95, "with_the_array's_own_slowing": 0.87, "weight_kept_percent": 84, "on_the_dopant_percent": 4.1, "mostly_in_its_shell": "p", "on_the_replaced_atom_when_undoped_percent": 1.0}}, "TASK, a meta-GGA made for band gaps": {"k_mesh": "3×3×3, through Γ", "spin": "It was run without spin.", "outcome": "Each dopant gives 1 free electron to the host's conduction band, or 3.9×10²⁰ cm⁻³.", "undoped_gap_eV": 2.368, "gap_change_eV": -0.063, "conduction_edge": {"shift_eV": -0.087, "weight_kept_percent": 90, "on_the_dopant_percent": 3.5}, "valence_edge": {"shift_eV": -0.024, "weight_kept_percent": 99, "on_the_dopant_percent": 0.1}, "next_valleys": [{"band": "conduction", "at": "L", "from_the_edge_when_undoped_eV": 0.232, "change_eV": 0.033}, {"band": "conduction", "at": "Γ", "from_the_edge_when_undoped_eV": 0.797, "change_eV": 0.085}], "free_electrons": {"with_the_dopant": {"fermi_level_above_the_conduction_edge_eV": 0.136, "fermi_level_above_the_valence_edge_eV": 2.441, "optical_mass_in_electron_masses": 0.378, "unscreened_plasma_energy_eV": 1.19}, "undoped_in_a_uniform_background": {"gap_change_eV": -0.013, "fermi_level_above_the_conduction_edge_eV": 0.147, "optical_mass_in_electron_masses": 0.355, "unscreened_plasma_energy_eV": 1.22}, "undoped_with_rigid_bands": {"fermi_level_above_the_conduction_edge_eV": 0.146, "optical_mass_in_electron_masses": 0.352, "unscreened_plasma_energy_eV": 1.23, "states_at_the_fermi_level_per_eV_cm3": 4.2e+21}}, "band_at_the_fermi_surface": {"slope_over_the_undoped_band's": 0.93, "at_each_pair_of_k_points": [0.92, 0.94], "with_only_the_seven_nearest_put_down_to_the_array": 0.93, "with_the_array's_own_slowing": 0.85, "weight_kept_percent": 81, "on_the_dopant_percent": 4.2, "mostly_in_its_shell": "p", "on_the_replaced_atom_when_undoped_percent": 0.9}}, "LAK, a meta-GGA made for gaps and bonding": {"k_mesh": "3×3×3, through Γ", "spin": "It was run without spin.", "outcome": "Each dopant gives 1 free electron to the host's conduction band, or 3.9×10²⁰ cm⁻³.", "undoped_gap_eV": 2.251, "gap_change_eV": -0.049, "conduction_edge": {"shift_eV": -0.074, "weight_kept_percent": 90, "on_the_dopant_percent": 3.8}, "valence_edge": {"shift_eV": -0.025, "weight_kept_percent": 99, "on_the_dopant_percent": 0.1}, "next_valleys": [{"band": "conduction", "at": "L", "from_the_edge_when_undoped_eV": 0.229, "change_eV": 0.011}, {"band": "conduction", "at": "Γ", "from_the_edge_when_undoped_eV": 0.66, "change_eV": null}], "free_electrons": {"with_the_dopant": {"fermi_level_above_the_conduction_edge_eV": 0.126, "fermi_level_above_the_valence_edge_eV": 2.328, "optical_mass_in_electron_masses": 0.422, "unscreened_plasma_energy_eV": 1.12}, "undoped_in_a_uniform_background": {"gap_change_eV": 0.001, "fermi_level_above_the_conduction_edge_eV": 0.138, "optical_mass_in_electron_masses": 0.397, "unscreened_plasma_energy_eV": 1.16}, "undoped_with_rigid_bands": {"fermi_level_above_the_conduction_edge_eV": 0.138, "optical_mass_in_electron_masses": 0.397, "unscreened_plasma_energy_eV": 1.16, "states_at_the_fermi_level_per_eV_cm3": 4.5e+21}}, "band_at_the_fermi_surface": {"slope_over_the_undoped_band's": 0.94, "at_each_pair_of_k_points": [0.93, 0.95], "with_only_the_seven_nearest_put_down_to_the_array": 0.93, "with_the_array's_own_slowing": 0.85, "weight_kept_percent": 81, "on_the_dopant_percent": 4.7, "mostly_in_its_shell": "p", "on_the_replaced_atom_when_undoped_percent": 1.0}}, "no_result": {"HSE06": "It wasn't run in this cell."}, "agreement": "The methods agree on the number of free carriers. At the undoped lattice the gap narrows in r²SCAN, TASK and LAK. Against the rigid bands', the optical mass changes by no more than 8% in r²SCAN, TASK and LAK."}, "run_times": ["PBEsol relaxation of a doped cell in VASP, 6 runs (64 atoms): 247 to 332 s each on 8 vCPUs (AMD EPYC).", "r²SCAN relaxation of a doped cell in VASP, 3 runs (64 to 128 atoms): 911 to 5,990 s each on 32 vCPUs (AMD EPYC, Intel Xeon).", "r²SCAN bands of the doped cell in VASP (128 atoms): 2,851 s on 32 vCPUs (AMD EPYC).", "r²SCAN bands of the undoped cell in VASP (128 atoms): 2,488 s on 32 vCPUs (Intel Xeon).", "r²SCAN bands of the undoped cell with carriers in a uniform background in VASP (128 atoms): 2,048 s on 32 vCPUs (Intel Xeon).", "TASK bands of the doped cell in VASP (128 atoms): 6,197 s on 32 vCPUs (AMD EPYC).", "TASK bands of the undoped cell in VASP (128 atoms): 4,173 s on 32 vCPUs (Intel Xeon).", "TASK bands of the undoped cell with carriers in a uniform background in VASP (128 atoms): 2,483 s on 32 vCPUs (AMD EPYC).", "LAK bands of the doped cell in VASP (128 atoms): 1,598 s on 32 vCPUs (Intel Xeon).", "LAK bands of the undoped cell in VASP (128 atoms): 1,868 s on 32 vCPUs (AMD EPYC).", "LAK bands of the undoped cell with carriers in a uniform background in VASP (128 atoms): 2,355 s on 32 vCPUs (AMD EPYC).", "r²SCAN stress of the doped cell in VASP (128 atoms): 3,355 s on 32 vCPUs (Intel Xeon).", "r²SCAN stress of the undoped cell in VASP (128 atoms): 3,200 s on 32 vCPUs (Intel Xeon)."]}